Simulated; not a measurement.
{"formula": "MnIn2CrO6", "space_group": "P1", "property": "relaxed structure and formation energy", "method": {"name": "r²SCAN+U (U = 1.7 eV on Mn and 1 eV on Cr)", "program": "dft", "known_error": "On oxides and halides with a U in our tests, it missed measured formation enthalpies by 0.03 eV per atom and volumes by 1% on average. Its competing phases and elements may have used one too. Put on one zero, their energies agreed within 0.13 meV per atom in nine of ten, but about one magnetic run in fifty ended in another state."}, "notes": ["A learned potential took the relaxation's first steps, and DFT finished it. No distortion of lower symmetry was looked for, except any that an order of spins or orbitals brings, so the crystal may be unstable against one.", "The hull is built from a list of measured and predicted phases of these elements, in the same method. Most of those were relaxed by a learned potential and then loosely by DFT, which in a few left the potential's cell as it was.", "The energies of the metals with a U, and of O₂, F₂ and Cl₂, each have a shift that is fitted to measured formation enthalpies.", "A label such as In1 counts that element's sites, in the structure's order.", "The formation energy is relative to Mn's fitted energy, tetragonal In, Cr's fitted energy and O₂'s fitted energy.", "Our list of phases has no other structure of this formula, so none was compared.", "Its gap is called direct or indirect in the zone of the magnetic cell, which is twice as large as the crystal's primitive cell and folds its bands.", "In our tests on oxides, the gap in r²SCAN with a U missed measured ones by 0.5 eV on average, and was about as often too wide as too narrow.", "r²SCAN+U can choose the wrong magnetic order, or give one to a crystal that really has none."], "caution": "Some of these results are doubtful; see the notes after them.", "structure": {"cell": {"a": 5.188, "b": 5.301, "c": 5.442, "alpha": 62.46, "beta": 89.96, "gamma": 61.66}, "sites": [["Mn", "1a", 0, 0, 0], ["In", "1a", 0.2142, 0.5642, 0.6415], ["In", "1a", 0.721, 0.5556, 0.1481], ["Cr", "1a", 0.5043, 0.9905, 0.5088], ["O", "1a", 0.1333, 0.0825, 0.2853], ["O", "1a", 0.28, 0.0823, 0.7935], ["O", "1a", 0.3966, 0.4561, 0.3122], ["O", "1a", 0.6198, 0.5124, 0.7822], ["O", "1a", 0.7875, 0.8368, 0.2892], ["O", "1a", 0.881, 0.8354, 0.7958]], "relaxed_in": "r²SCAN+U (U = 1.7 eV on Mn and 1 eV on Cr)", "before_relaxation": {"source": "a calculated one from the Alexandria database", "space_group": "P1", "cell": {"a": 5.264, "b": 5.375, "c": 5.531, "alpha": 62.6, "beta": 89.98, "gamma": 61.63}, "sites": [["Mn", "1a", 0, 0, 0], ["In", "1a", 0.2136, 0.5667, 0.6383], ["In", "1a", 0.7185, 0.5582, 0.1443], ["Cr", "1a", 0.5035, 0.9922, 0.5077], ["O", "1a", 0.1299, 0.0841, 0.2854], ["O", "1a", 0.2807, 0.0843, 0.7933], ["O", "1a", 0.3929, 0.4621, 0.3071], ["O", "1a", 0.6201, 0.5109, 0.7811], ["O", "1a", 0.7884, 0.8348, 0.2887], ["O", "1a", 0.8808, 0.8346, 0.795]]}}, "values": {"formation_energy_eV_per_atom": -2.012, "energy_above_hull_meV_per_atom": 63, "band_gap_eV": 1.15, "gap_is_direct": false, "least_direct_gap_eV": 1.29, "density_g_per_cm3": 6.41, "volume_Å3_per_atom": 11.21, "magnetic_order": "antiferromagnetic", "kind_of_order_is_decided_in_this_method": true, "net_moment_μB_per_formula_unit": 0.0, "dimensions_of_bonding": 3, "is_polar": true, "nearest_neighbours_Å": {"Mn–O": 1.93, "Cr–O": 1.95, "In–O": 2.08}, "neighbours": {"Mn": "6 O at 1.93 to 2.30 Å [MnO₆ octahedron, uneven bonds, angles 80 to 100°]", "In1 and In2": "6 O at 2.08 to 2.39 Å [InO₆ octahedron, uneven bonds, angles 71 to 112°]", "Cr": "6 O at 1.95 to 2.06 Å [CrO₆ octahedron, angles 82 to 99°]", "O1, O4, O5 and O6": "1 Cr at 2.00 to 2.06 Å, 1 Mn at 1.95 to 2.15 Å and 2 In at 2.08 to 2.34 Å", "O2": "1 Mn at 1.93 Å, 1 Cr at 2.04 Å and 2 In at 2.13 and 2.39 Å", "O3": "1 Cr at 1.95 Å, 2 In at 2.08 and 2.21 Å and 1 Mn at 2.30 Å"}, "shortest_distances_of_other_pairs_Å": {"In–Cr": 2.97, "Mn–In": 2.98, "Mn–Cr": 3.74, "In–In": 3.74}, "lowest_mixture_of_other_formulas": [{"formula": "In2O3", "space_group": "Ia-3", "share_of_atoms": 0.5, "formation_energy_eV_per_atom": -1.94, "structure_is_from": "the Materials Project"}, {"formula": "Mn3CrO6", "space_group": "Ia-3", "share_of_atoms": 0.333, "formation_energy_eV_per_atom": -2.129, "structure_is_from": "our own calculations"}, {"formula": "Cr2O3", "space_group": "R-3c", "share_of_atoms": 0.167, "formation_energy_eV_per_atom": -2.375, "structure_is_from": "the Materials Project"}], "energy_above_that_mixture_meV_per_atom": 63}, "notes_on_the_results": {"notes": ["Through its 6 O, Mn shares a face with 1 In, edges with 3 In, and corners with 3 In and 6 Cr. Through its 6 O, In1 shares a face with 1 Mn, edges with 3 Cr, and corners with 3 Mn and 6 In (In–O–In 118 to 125°). Through its 6 O, In2 shares a face with 1 Cr, edges with 3 Mn, and corners with 6 In (In–O–In 118 to 125°) and 3 Cr. Through its 6 O, Cr shares a face with 1 In, edges with 3 In, and corners with 6 Mn and 3 In.", "Occupations of the d shells' natural orbitals, out of 1 for each spin, with U = 1 eV on Cr and 1.7 eV on Mn: Mn, majority 1.00 × 2, 0.99, 0.98, 0.48 and minority 0.23, 0.15, 0.07, 0.06 × 2; Cr, majority 0.98 × 2, 0.97, 0.31, 0.30 and minority 0.25, 0.22, 0.09 × 2, 0.08.", "The electrons with a U may settle in several states, and this is the lowest that a search found in this cell."]}, "run_times": {"relaxation_and_ground_state": ["The learned potential PET-OMat, first guess at the structure, which DFT may not use (10 atoms): 10 s on 4 vCPUs (Intel Xeon).", "r²SCAN+U single point, 4 runs (spin-polarised): from 24 s (20 atoms, 24 k-points, light settings) to 57 s (10 atoms, 100 k-points) on 4 vCPUs, summing to 2.2 min.", "r²SCAN+U single point, 24 runs (spin-polarised): from 12 s (10 atoms, 180 k-points, light settings) to 38 s (20 atoms, 196 k-points) on 16 vCPUs (AMD EPYC), summing to 7.8 min.", "r²SCAN+U search for the lowest filling of the orbitals, 2 runs (spin-polarised, light settings): 19 s (20 atoms, 12 k-points) and 22 s (10 atoms, 3×3×3 k-mesh) on 4 vCPUs (AMD EPYC).", "r²SCAN+U relaxation, 2 runs (spin-polarised): 22 s (20 atoms, 36 k-points, 7 steps) and 34 s (10 atoms, 180 k-points, 8 steps) on 16 vCPUs (AMD EPYC).", "r²SCAN+U single point with band energies, 2 runs (20 atoms, 196 k-points, spin-polarised): 43 s (bands at 43 k-points) and 67 s (bands at 155 k-points) on 16 vCPUs (AMD EPYC).", "Together these used 3.0 vCPU-hours."]}}